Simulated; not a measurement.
{"formula": "BaGeSiS4", "space_group": "P2_1/m", "property": "point defect", "of": {"defect": "P on Si's site"}, "method": {"name": "HSE06 supercell at one k-point, with the atoms held where r²SCAN+rVV10 left them after a search in PBEsol, and corrected for its size", "program": "VASP 6.6.1, with our DFT code for the band gap and the permittivities, and pydefect 0.10.1 for the correction", "known_error": "Twenty donors' levels were 0.13 eV from measured ones on average, but the eight deeper than 0.1 eV were 0.3 off and the worst 1.2."}, "notes": ["Charges from +1 to −1 were calculated, in a supercell of 56 atoms whose images lie 11.0 Å apart. There, at one k-point, VASP relaxed ten defect structures with PBEsol, and then, with r²SCAN+rVV10, the best at each charge that the defect held. A relaxation stops, often at its first step in the second functional, once it is predicted to gain under 4 meV more in the first or 8 meV in the second, and that gain is counted. One that runs out of steps may have up to 50 meV left. The size correction (after Kumagai and Oba) uses a static permittivity of 7.6 to 13.4 by axis.", "Only the nearest neighbours are listed, so longer bonds may be left out.", "The remaining notes are on the crystal's structure and ground state.", "The gap in r²SCAN+rVV10 is typically 20 to 30% too narrow, by our tests."], "caution": "Some of these results are doubtful; see the notes after them.", "values": {"host_band_gap_eV": 3.4, "stable_charges": [1, -1], "transition_levels": [{"charges": "+1/-1", "above_valence_band_eV": 1.84, "below_conduction_band_eV": 1.56}]}, "structure": {"cell": {"a": 7.4, "b": 6.544, "c": 7.726, "beta": 108.05}, "sites": [["Ba", "2e", 0.0119, 0.25, 0.2468], ["Ge", "2e", 0.4877, 0.25, 0.2361], ["Si", "2e", 0.3089, 0.25, 0.7722], ["S", "2e", 0.0718, 0.25, 0.8645], ["S", "2e", 0.585, 0.25, 0.9694], ["S", "4f", 0.2857, 0.5049, 0.5933]], "relaxed_in": "r²SCAN+rVV10", "starting_structure": "a calculated one from the Alexandria database"}, "ground_state": {"method": "r²SCAN+rVV10", "program": "our DFT code", "energy_above_hull_meV_per_atom": 30, "magnetic_order": "none"}, "notes_on_the_results": {"notes": ["VASP then ran HSE06 on three of the defect's structures and on the perfect cell, with the atoms held. Those are the states that were stable in r²SCAN or might become so, and the hybrid hasn't tested any other charge. The valence-band top is the perfect cell's highest level, moved by r²SCAN's step from its k-point to the true top, and the gap of 3.4 eV is HSE06's by our DFT code.", "As the Fermi level rises through the gap, the defect's charge goes from +1 to −1. (+1/−1) lies 1.84 eV above the valence-band top and 1.56 eV below the conduction-band bottom. It takes more than one electron at once (negative U), and there the charge 0 lies 0.53 eV higher.", "Counting from the valence-band top, the study from r²SCAN+rVV10's energies, in the same gap, has (+1/−1) at 1.82 eV.", "At a charge of +1, it has 4 S at 2.01 to 2.06 Å, where Si had 4 S at 2.09 to 2.14 Å. At a charge of −1, it has 3 S at 2.06 to 2.16 Å, where Si had 4 S at 2.09 to 2.14 Å, and lies 0.7 Å off the site, and one Ge atom has moved 1.2 Å towards the defect's site.", "HSE06 often makes so wide a gap too narrow, by a few tenths of an eV or, in the widest, by over 2 eV, so levels may lie further from one edge or both than is given, and one just inside the true gap may be missed."]}, "run_times": {"this_property": ["Our DFT code, r²SCAN single point (14 atoms, 24 k-points): 8 s on 4 vCPUs (Intel Xeon).", "Our DFT code, r²SCAN single point (14 atoms, 120 k-points): 7 s on 16 vCPUs (Intel Xeon).", "Our DFT code, r²SCAN single point with band energies, 2 runs (14 atoms, 24 k-points): 7 s (bands at 40 k-points) and 20 s (bands at 85 k-points) on 16 vCPUs (Intel Xeon).", "Our DFT code, r²SCAN single point with band energies, 3 runs (14 atoms): from 15 s (24 k-points, bands at 20 k-points) to 22 s (24 k-points, bands at 36 k-points) on 4 vCPUs (Intel Xeon), summing to 54 s.", "Our DFT code, HSE06 single point with band energies (14 atoms, 24 k-points, bands at 4 k-points): 6.1 min on 16 vCPUs (Intel Xeon).", "Our DFT code, r²SCAN DFPT Γ-point phonons, permittivity and Born charges with their ground state (14 atoms, 40 k-points, 144-point k-mesh for the field's response in a reduced basis): 6.1 min on 16 vCPUs (Intel Xeon).", "pydefect, finite-size charge corrections, 11 runs: 2 to 3 s each on 4 vCPUs (Intel Xeon), summing to 25 s.", "Its runs, timed or not, include those on the perfect crystal, and the semilocal search for the defect's structures."]}}